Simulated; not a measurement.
{"formula": "TiAuIn2", "space_group": "P4/mmm", "property": "relaxed structure and formation energy", "method": {"name": "r²SCAN", "program": "dft", "known_error": "On alloys and other crystals with few anions or none in our tests, it missed measured formation enthalpies by 0.05 eV per atom and volumes by 1.5% on average. Its competing phases and elements may have used any of our builds. Put on one zero, their energies agreed within 0.13 meV per atom in nine of ten, but about one magnetic run in fifty ended in another state."}, "notes": ["A learned potential took the relaxation's first steps, and DFT finished it. No distortion of lower symmetry was looked for, except any that an order of spins or orbitals brings, so the crystal may be unstable against one.", "The values with spin–orbit coupling rest on a further run, with no atom moved and the spins started along c. All the others leave it out.", "The hull is built from a list of measured and predicted phases of these elements, in the same method. Most of those were relaxed by a learned potential and then loosely by DFT, which in a few left the potential's cell as it was.", "In our tests the cohesive energies of 22 transition metals missed by 0.4 eV per atom on average, and a compound carries its elements' errors in proportion.", "The states at the Fermi level are averaged over about 0.1 eV.", "The formation energy is relative to ω-Ti (lower in r²SCAN than its usual form), fcc Au and tetragonal In.", "Our list of phases has no other structure of this formula, so none was compared."], "caution": "Some of these results are doubtful; see the notes after them.", "values": {"formation_energy_eV_per_atom": -0.283, "energy_above_hull_meV_per_atom": 57, "cohesive_energy_eV_per_atom": 3.51, "band_gap_eV": 0.0, "states_at_fermi_level_per_eV_per_atom": 0.49, "unenhanced_sommerfeld_coefficient_mJ_per_K2_per_mol_of_atoms": 1.17, "density_g_per_cm3": 10.22, "volume_Å3_per_atom": 19.28, "magnetic_order": "antiferromagnetic", "kind_of_order_is_decided_in_this_method": true, "net_moment_μB_per_formula_unit": 0.0, "formation_energy_with_spin_orbit_eV_per_atom": -0.291, "band_gap_with_spin_orbit_eV": 0.0, "states_at_fermi_level_with_spin_orbit_per_eV_per_atom": 0.53, "dimensions_of_bonding": 3, "is_polar": false, "nearest_neighbours_Å": {"Au–In": 2.98, "Ti–In": 2.98}, "neighbours": {"Ti": "8 In at 2.98 Å and 4 Au at 3.07 Å [cuboctahedron]", "Au": "8 In at 2.98 Å and 4 Ti at 3.07 Å [cuboctahedron]", "In": "4 Ti at 2.98 Å, 4 Au at 2.98 Å and 4 In at 3.07 Å [cuboctahedron]"}, "lowest_mixture_of_other_formulas": [{"formula": "AuIn2", "space_group": "Fm-3m", "share_of_atoms": 0.438, "formation_energy_eV_per_atom": -0.312, "structure_is_from": "the Materials Project"}, {"formula": "Ti2AuIn", "space_group": "I4/mmm", "share_of_atoms": 0.417, "formation_energy_eV_per_atom": -0.399, "structure_is_from": "our own calculations"}, {"formula": "Ti2In5", "space_group": "P4/mbm", "share_of_atoms": 0.146, "formation_energy_eV_per_atom": -0.251, "structure_is_from": "the Materials Project"}], "energy_above_that_mixture_meV_per_atom": 57}, "structure": {"cell": {"a": 4.346, "c": 4.083}, "sites": [["Ti", "1a", 0, 0, 0], ["Au", "1c", 0.5, 0.5, 0], ["In", "2e", 0, 0.5, 0.5]], "relaxed_in": "r²SCAN", "before_relaxation": {"source": "a calculated one from the Alexandria database", "space_group": "P4/mmm", "cell": {"a": 4.358, "c": 4.131}, "sites": [["Ti", "1a", 0, 0, 0], ["Au", "1c", 0.5, 0.5, 0], ["In", "2e", 0, 0.5, 0.5]]}}, "notes_on_the_results": {"notes": ["Only some starts reach its moments, and DFT often gives such a metal moments that the real one lacks, so this one's may not be real."]}, "run_times": {"relaxation_and_ground_state": ["The learned potential PET-MAD, first guess at the structure, which DFT may not use (4 atoms): 12 s on 4 vCPUs (Intel Xeon).", "r²SCAN single point, 7 runs: from 4 s (4 atoms, 384 k-points, light settings) to 14 s (4 atoms, 384 k-points, spin-polarised, light settings) on 4 vCPUs, summing to 62 s.", "r²SCAN single point (8 atoms, 1,408 k-points, spin-polarised): 13 s on 16 vCPUs (AMD EPYC).", "r²SCAN relaxation, 4 runs (4 atoms, 490 k-points, spin-polarised): from 13 s (5 steps) to 24 s (4 steps) on 4 vCPUs, summing to 75 s.", "r²SCAN relaxation, 8 runs: from 9 s (8 atoms, 250 k-points, spin-polarised, 4 steps) to 22 s (8 atoms, 1,408 k-points, spin-polarised, 4 steps) on 16 vCPUs, summing to 2.0 min.", "r²SCAN single point, 4 runs (8 atoms, 192 k-points, spin-polarised, light settings): 18 to 94 s each on 4 vCPUs, summing to 3.3 min.", "r²SCAN single point with band energies (8 atoms, 1,408 k-points, bands at 153 k-points, spin-polarised): 16 s on 16 vCPUs (AMD EPYC).", "r²SCAN single point with density of states (8 atoms, 175 k-points, 1,400-point k-mesh for the density of states, spin-polarised): 11 s on 16 vCPUs (AMD EPYC).", "r²SCAN+SOC single point with density of states (8 atoms, 175 k-points, 1,400-point k-mesh for the density of states): 31 s on 16 vCPUs (AMD EPYC).", "Together these used 74 vCPU-minutes."]}}